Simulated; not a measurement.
{"material": "amorphous SiO₂/largely crystalline HfO₂ with an oxide layer of 75% Y and 25% P", "family": "dipole layers between amorphous silica and largely crystalline hafnia", "design": {"dopant": "P", "codopant": "Y", "share": 75}, "added_cations_1e14_per_cm2": {"P": 1.81, "Y": 5.44}, "method": "Learned potentials made this structure. NEP89 quenched the two films, and PET-MAD relaxed them, and then, with every mass set to 25 u, melted the middle of the stack at 5000 K, held it at 3200 K for 4.5 ps, cooled it to 1400 K in 9 ps and then to 100 K, and relaxed it. r²SCAN at 500 eV (PAW, Γ point, dipole correction) then relaxed it for up to 12 steps, towards 0.12 eV/Å. Atoms tagged 0 stayed where the potentials put them, and those tagged 2 moved as one body. The undoped stacks' and crystalline oxides' values were calculated beforehand in the DFT code, with the same PAW files. A threshold shift is the vacuum step of a blank, which is the same stack with a layer of HfO₂, less this stack's. In trials with P alone, no chain of bonds joined the silica to the hafnia in 3 of 16 cells. The shift of such a cell is that of two separate faces with the oxide between them, and not of a bonded gate stack.", "check_against_measurements": "This method missed its check: for six elements, differences between mean shifts were 0.32 V off, where 0.25 was allowed and predicting no change gives 0.44. That supports a large change's direction, and not its size. The other quantities are unchecked. No measured shift was compared for P. Measured with Y alone, in other stacks: −0.14 V for 0.1 nm of its oxide, and −0.22 V for 0.7 nm (Zheng et al., IEEE Transactions on Electron Devices, 2022).", "limits": "There is no silicon channel, gate metal or fixed charge, and the layer was put at the interface by hand. The potentials have no explicit long-range electrostatics. PET-MAD's energies favour large dipoles more than r²SCAN's do, so it probably exaggerates differences between layers. The slab's free faces can set its gap. The melt's height is fixed by an assumed volume for each oxide, which the added thickness mostly repeats.", "note": "This is one small glass. Its step scatters from glass to glass by 0.6 to 1.2 V, depending on the layer, so only the mean of many is a prediction. A state's shares are as the DFT code divides it among the atoms, and another division would give other shares.", "zero_of_the_shifts": "The blank only adds HfO₂ to HfO₂, which should shift nothing, yet its vacuum step lies 0.26 ± 0.05 V from that of the stack with no layer, for an unknown cause. So the zero of these shifts is unsure by about that much, and those from the blank were mostly more negative than the measured ones.", "threshold_shift_of_all_cells_V": {"mean": -0.339, "standard_error": 0.076, "cells": 128, "mean_from_the_stack_with_no_layer": -0.074}, "r2SCAN": {"vacuum_step_hafnia_less_silica_eV": 0.193, "slab_gap_eV": 3.479, "highest_filled_state_shares": {"O": 0.95, "Si": 0.0, "Hf": 0.05, "Y": 0.0, "P": 0.0}, "lowest_empty_state_shares": {"O": 0.57, "Si": 0.13, "Hf": 0.0, "Y": 0.3, "P": 0.0}, "threshold_shift_V": -1.532, "largest_force_left_eV_per_angstrom": 0.05, "dopants": {"P": {"effective_coordination_number": 3.94, "oxygen_bond_angstrom": 1.541, "share_of_its_oxygens_on_Si": 0.25, "share_of_its_oxygens_on_Hf": 0.25}, "Y": {"effective_coordination_number": 4.79, "oxygen_bond_angstrom": 2.223, "share_of_its_oxygens_on_Si": 0.42, "share_of_its_oxygens_on_Hf": 0.5}}, "Si_O_Si_bridges": 42, "oxygens_on_one_Si": 12, "O_O_bonds": 0}, "structure_from_the_learned_potentials": {"cell_angstrom": [10.5, 10.5, 30.0], "elements": "O Si O O O O Si O O O Si O O O Si O O Si O Si O Si O O O Si O Si Si O Si Si O O O O Si O O O O O Si O O O O O Si Si Si Si O O O O O O O O Si O O Si Si Si O O Si O Si O Hf O O O Hf Hf Hf O O O Hf Hf O O O Hf Hf O O Hf O O O O Hf O O Hf Hf Hf O O O O O O Hf O Hf O O O O O Hf O Hf Hf O Hf O Hf O O O O O O Hf O Hf O O O O O Hf Hf O O O O O O O O O Y O O O O P Y O Y O O Y P Y O O Y", "tags": "1010111101100101101110101000101111011100001000010010101001000001011011002222222111221221121211111221122211222111212121212121212122112212121112111111111111111111111111", "positions_angstrom": [[8.924, 2.519, 12.936], [9.276, 6.598, 8.951], [2.86, 0.35, 11.497], [2.996, 5.014, 5.234], [7.324, 2.662, 10.944], [2.398, 5.864, 12.275], [0.135, 2.4, 16.061], [2.004, 8.123, 13.341], [1.563, 6.036, 6.965], [10.312, 6.606, 12.519], [1.624, 1.33, 11.707], [9.256, 2.443, 7.519], [2.486, 1.594, 8.958], [8.167, 5.031, 12.437], [8.118, 1.306, 7.408], [8.107, 7.949, 12.148], [4.775, 5.435, 13.365], [5.619, 5.34, 8.505], [4.633, 8.952, 11.397], [4.116, 10.214, 10.579], [9.236, 10.296, 13.036], [3.418, 9.474, 7.488], [6.304, 3.414, 13.088], [8.483, 7.932, 8.433], [4.606, 2.697, 17.37], [4.455, 5.193, 5.937], [5.246, 6.572, 5.575], [1.819, 4.564, 6.301], [8.816, 6.472, 11.963], [4.248, 5.209, 7.595], [7.731, 3.447, 12.322], [1.339, 2.447, 9.69], [2.145, 2.895, 11.135], [1.62, 1.922, 16.309], [0.328, 7.123, 8.897], [8.773, 6.199, 10.384], [7.916, 9.543, 12.432], [4.468, 0.87, 15.793], [0.644, 3.569, 8.806], [4.739, 2.2, 7.651], [10.146, 8.079, 6.523], [4.772, 8.794, 6.912], [1.291, 6.697, 13.173], [6.522, 4.073, 7.986], [7.016, 1.912, 6.374], [3.622, 9.763, 9.091], [6.17, 6.789, 8.033], [5.23, 0.947, 10.473], [5.922, 2.996, 6.895], [5.887, 7.631, 6.659], [6.847, 1.202, 10.356], [8.675, 8.676, 7.007], [0.126, 3.87, 15.392], [8.685, 10.321, 7.056], [0.478, 1.318, 10.501], [0.257, 4.085, 6.198], [2.465, 3.141, 6.823], [1.098, 6.17, 14.732], [2.119, 8.528, 7.341], [7.323, 1.287, 8.822], [10.026, 3.853, 7.652], [3.101, 0.407, 6.755], [5.366, 3.873, 5.635], [5.654, 4.386, 14.254], [0.922, 7.451, 7.404], [9.767, 1.253, 13.495], [9.527, 9.44, 17.387], [9.201, 5.213, 8.052], [0.229, 5.416, 15.895], [5.139, 5.197, 10.045], [3.167, 1.871, 7.503], [7.318, 8.254, 6.169], [9.668, 2.403, 23.236], [8.313, 9.407, 24.697], [3.062, 5.903, 24.707], [8.313, 5.902, 24.698], [9.681, 5.902, 23.23], [7.012, 4.15, 24.336], [9.681, 9.404, 23.228], [3.969, 7.238, 18.836], [1.602, 2.269, 20.847], [6.912, 9.215, 20.423], [1.766, 7.653, 24.337], [7.018, 7.654, 24.328], [9.458, 5.85, 21.111], [8.254, 0.667, 22.746], [5.863, 2.405, 24.765], [0.087, 2.387, 19.431], [8.056, 7.651, 20.706], [3.005, 4.145, 22.756], [1.276, 0.664, 18.82], [1.758, 0.655, 24.344], [4.082, 4.208, 19.284], [9.422, 9.318, 21.044], [1.328, 7.711, 18.934], [6.719, 6.396, 17.892], [2.89, 0.712, 17.242], [0.611, 2.403, 24.766], [5.534, 4.151, 22.952], [5.31, 2.378, 19.417], [2.67, 4.091, 20.676], [4.429, 5.903, 23.234], [0.285, 4.151, 22.953], [5.873, 5.908, 24.756], [4.045, 9.385, 21.135], [9.416, 2.581, 21.059], [3.017, 7.655, 22.752], [5.532, 0.657, 22.952], [4.416, 2.404, 23.243], [1.679, 5.947, 20.779], [2.749, 0.536, 20.659], [4.213, 6.026, 21.13], [5.874, 9.402, 24.758], [6.744, 9.715, 13.584], [5.544, 7.655, 22.94], [5.032, 8.387, 14.809], [7.011, 0.656, 24.335], [6.714, 0.993, 18.807], [4.428, 9.405, 23.236], [0.019, 9.411, 19.244], [3.054, 2.406, 24.725], [2.886, 7.723, 20.606], [8.255, 4.144, 22.748], [7.978, 4.134, 20.643], [0.621, 5.907, 24.76], [2.477, 9.42, 16.801], [3.062, 9.406, 24.708], [4.129, 2.36, 21.114], [0.285, 0.658, 22.953], [3.004, 0.667, 22.757], [5.361, 5.8, 19.353], [1.046, 5.774, 17.242], [1.76, 4.15, 24.343], [8.305, 2.405, 24.716], [6.573, 4.003, 18.996], [0.295, 7.654, 22.943], [6.819, 2.375, 20.92], [8.268, 7.655, 22.743], [7.739, 0.531, 20.606], [0.213, 5.865, 19.379], [9.255, 7.479, 19.07], [0.621, 9.4, 24.759], [3.89, 0.825, 19.009], [9.747, 1.36, 15.114], [0.862, 1.363, 13.102], [6.602, 4.942, 15.356], [1.563, 9.397, 20.707], [1.22, 4.054, 19.186], [9.249, 0.67, 19.294], [8.156, 0.664, 17.202], [9.671, 2.421, 17.369], [6.865, 9.578, 16.16], [9.217, 5.877, 16.241], [4.65, 3.223, 14.929], [5.159, 2.21, 16.035], [8.222, 7.719, 16.966], [9.191, 4.356, 19.015], [3.882, 4.469, 11.592], [7.48, 7.652, 14.824], [7.521, 10.432, 11.138], [7.679, 4.432, 17.122], [6.499, 8.802, 14.872], [4.042, 7.686, 12.971], [6.878, 5.963, 20.707], [6.702, 2.209, 16.095], [2.583, 7.407, 17.182]]}, "structure_after_r2SCAN": {"cell_angstrom": [10.5, 10.5, 30.0], "elements": "O Si O O O O Si O O O Si O O O Si O O Si O Si O Si O O O Si O Si Si O Si Si O O O O Si O O O O O Si O O O O O Si Si Si Si O O O O O O O O Si O O Si Si Si O O Si O Si O Hf O O O Hf Hf Hf O O O Hf Hf O O O Hf Hf O O Hf O O O O Hf O O Hf Hf Hf O O O O O O Hf O Hf O O O O O Hf O Hf Hf O Hf O Hf O O O O O O Hf O Hf O O O O O Hf Hf O O O O O O O O O Y O O O O P Y O Y O O Y P Y O O Y", "tags": "1010111101100101101110101000101111011100001000010010101001000001011011002222222111221221121211111221122211222111212121212121212122112212121112111111111111111111111111", "positions_angstrom": [[8.897, 2.458, 12.996], [9.276, 6.598, 8.951], [2.857, 0.333, 11.487], [2.996, 5.014, 5.234], [7.347, 2.595, 10.966], [2.417, 5.772, 12.3], [0.148, 2.308, 16.111], [2.012, 8.032, 13.357], [1.563, 6.036, 6.965], [10.346, 6.537, 12.467], [1.62, 1.31, 11.705], [9.256, 2.443, 7.519], [2.486, 1.594, 8.958], [8.196, 4.966, 12.41], [8.118, 1.306, 7.408], [8.143, 7.902, 12.15], [4.791, 5.408, 13.44], [5.619, 5.34, 8.505], [4.608, 8.909, 11.402], [4.118, 10.182, 10.591], [9.27, 10.25, 13.02], [3.418, 9.474, 7.488], [6.278, 3.404, 13.059], [8.483, 7.932, 8.433], [4.646, 2.655, 17.425], [4.455, 5.193, 5.937], [5.246, 6.572, 5.575], [1.819, 4.564, 6.301], [8.835, 6.419, 11.961], [4.248, 5.209, 7.595], [7.734, 3.391, 12.344], [1.346, 2.449, 9.699], [2.153, 2.878, 11.14], [1.634, 1.824, 16.34], [0.328, 7.123, 8.897], [8.764, 6.184, 10.372], [7.947, 9.494, 12.435], [4.475, 0.831, 15.826], [0.644, 3.569, 8.806], [4.739, 2.2, 7.651], [10.146, 8.079, 6.523], [4.772, 8.794, 6.912], [1.298, 6.608, 13.189], [6.522, 4.073, 7.986], [7.016, 1.912, 6.374], [3.622, 9.763, 9.091], [6.17, 6.789, 8.033], [5.248, 0.899, 10.48], [5.922, 2.996, 6.895], [5.887, 7.631, 6.659], [6.865, 1.147, 10.368], [8.675, 8.676, 7.007], [0.121, 3.777, 15.438], [8.685, 10.321, 7.056], [0.48, 1.315, 10.489], [0.257, 4.085, 6.198], [2.465, 3.141, 6.823], [1.051, 6.065, 14.719], [2.119, 8.528, 7.341], [7.323, 1.287, 8.822], [10.026, 3.853, 7.652], [3.101, 0.407, 6.755], [5.366, 3.873, 5.635], [5.693, 4.346, 14.304], [0.922, 7.451, 7.404], [9.774, 1.2, 13.53], [9.512, 9.341, 17.443], [9.201, 5.213, 8.052], [0.24, 5.326, 15.936], [5.149, 5.177, 10.044], [3.167, 1.871, 7.503], [7.318, 8.254, 6.169], [9.645, 2.284, 23.304], [8.29, 9.288, 24.764], [3.039, 5.783, 24.774], [8.29, 5.783, 24.765], [9.658, 5.782, 23.297], [6.988, 4.031, 24.403], [9.658, 9.285, 23.295], [3.97, 7.119, 18.911], [1.591, 2.139, 20.906], [6.922, 9.11, 20.461], [1.743, 7.533, 24.404], [6.995, 7.534, 24.395], [9.453, 5.739, 21.166], [8.231, 0.548, 22.814], [5.84, 2.286, 24.832], [0.103, 2.256, 19.503], [8.052, 7.541, 20.776], [2.982, 4.026, 22.823], [1.288, 0.544, 18.848], [1.735, 0.536, 24.411], [4.072, 4.093, 19.362], [9.412, 9.205, 21.11], [1.322, 7.599, 18.986], [6.718, 6.277, 17.949], [2.891, 0.607, 17.294], [0.588, 2.284, 24.833], [5.51, 4.031, 23.019], [5.309, 2.266, 19.49], [2.658, 3.98, 20.749], [4.406, 5.784, 23.301], [0.262, 4.031, 23.021], [5.85, 5.789, 24.824], [4.03, 9.266, 21.188], [9.407, 2.471, 21.112], [2.994, 7.536, 22.819], [5.509, 0.538, 23.019], [4.393, 2.285, 23.31], [1.664, 5.841, 20.84], [2.762, 0.416, 20.72], [4.196, 5.906, 21.194], [5.851, 9.282, 24.825], [6.788, 9.666, 13.59], [5.52, 7.535, 23.007], [5.091, 8.322, 14.806], [6.988, 0.536, 24.402], [6.73, 0.896, 18.868], [4.405, 9.285, 23.303], [0.003, 9.292, 19.312], [3.031, 2.287, 24.792], [2.874, 7.608, 20.677], [8.232, 4.025, 22.815], [7.976, 4.02, 20.71], [0.598, 5.787, 24.828], [2.537, 9.315, 16.834], [3.039, 9.287, 24.775], [4.115, 2.238, 21.174], [0.262, 0.538, 23.02], [2.98, 0.547, 22.824], [5.357, 5.68, 19.435], [1.105, 5.65, 17.256], [1.737, 4.031, 24.41], [8.282, 2.286, 24.783], [6.568, 3.898, 19.069], [0.272, 7.534, 23.01], [6.804, 2.262, 20.99], [8.245, 7.536, 22.81], [7.748, 0.421, 20.679], [0.202, 5.755, 19.448], [9.251, 7.38, 19.126], [0.598, 9.281, 24.826], [3.9, 0.728, 19.049], [9.774, 1.27, 15.143], [0.858, 1.344, 13.096], [6.71, 4.876, 15.351], [1.549, 9.293, 20.754], [1.205, 3.945, 19.262], [9.261, 0.558, 19.361], [8.167, 0.577, 17.278], [9.696, 2.311, 17.422], [6.884, 9.524, 16.173], [9.244, 5.802, 16.318], [4.7, 3.191, 14.989], [5.184, 2.154, 16.096], [8.213, 7.62, 17.027], [9.17, 4.27, 19.062], [3.948, 4.435, 11.654], [7.542, 7.609, 14.834], [7.54, 10.364, 11.122], [7.687, 4.333, 17.207], [6.554, 8.75, 14.886], [4.053, 7.655, 13.018], [6.875, 5.86, 20.772], [6.728, 2.137, 16.143], [2.607, 7.301, 17.271]]}, "run_times": ["melt and quench of 2 cells with the learned potential PET-MAD, 64 runs (166 atoms): 2,109 to 5,119 s each on 4 vCPUs (AMD EPYC, Intel Xeon).", "r²SCAN relaxation, 128 runs (166 atoms): 110 to 1,414 s each on 16 vCPUs (AMD EPYC, Intel Xeon).", "HSE06 single point, 4 runs (166 atoms): 738 to 1,141 s each on 16 vCPUs (Intel Xeon)."]}